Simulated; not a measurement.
{"fragment": "CO", "formula": "CO", "face": "HfSi(210)", "about": "Part of a network of reactions for the thermal atomic layer deposition of HfSi on itself. The slab was cut from the crystal at rev-vdW-DF2's lattice (a = 6.878, b = 3.778, c = 5.234 Å), and is 6.0 Å thick, with its lowest 42% of atoms held and Si outermost. In rev-vdW-DF2 it had the lowest surface energy of 39 endings of 9 low-index faces that aren't polar, each in its smallest cell, at chemical potentials midway between those of the film's equilibria with its two neighbouring solids. In rev-vdW-DF2's tests of this slab with Cl, CO and an adatom, a finer k-mesh than the energies' moved an energy of adsorption by up to 0.004 eV (0.2%), a wider cell (where the site was the same) by 0.009 eV (0.5%), and more held layers by 0.07 eV (4.1%), where the percentages are of those energies' mean size.", "method": "Plane-wave PAW DFT. rev-vdW-DF2 made the structures and vibrations, from starts that learned potentials proposed, and r²SCAN+rVV10, optB88-vdW and RPBE are single points on those structures. optB88-vdW is close kin to rev-vdW-DF2, so their agreement shows little, and RPBE has no dispersion, so it binds large fragments too weakly. A star marks what is adsorbed. Each fragment is alone in its cell on a clean face, where a film that grows is crowded and rough. Energies are electronic, with no zero-point energy unless they say so. The slab is Hf24Si24, with its lowest 20 atoms held, in a cell of 1.07 nm² by 22.5 Å, with a dipole correction. Its k-mesh is 2×2 shifted for structures and 3×3 for energies, which are extrapolated from a Gaussian smearing of 0.2 eV. Each energy had a search for lower electronic states. rev-vdW-DF2's also tested for a magnet, and the other methods have spin only where it found one. Free molecules and solids were relaxed in rev-vdW-DF2 too, in cells and meshes of their own, and each method has one cutoff for them and the slab. Atoms count as bonded within 1.22 times the sum of their covalent radii plus 0.1 Å, and hollows of different stacking aren't told apart. Wavenumbers are with the slab held still, so by the reduced mass the stretch of a bond to one of its atoms is too low, by up to about half where that atom is much the lighter.", "search": "The learned potential PET-MAD relaxed 40 starts, which were made by docking it at random sites. It then tried 16 changes to the lowest. Another learned potential relaxed 48 more starts. DFT relaxed 5 of the proposed structures.", "known_errors": ["Against 9 binding energies of H, O and small molecules on Ru, Rh and Ir, derived from measurements, the mean absolute error was 0.33 eV (29% of the mean size) in rev-vdW-DF2, 0.49 (43%) in r²SCAN+rVV10, 0.33 (29%) in optB88-vdW and 0.29 (25%) in RPBE. In rev-vdW-DF2, all of them were too strong. RPBE's error is mostly that of NH₃ and two alkanes, which it binds too weakly or not at all. In rev-vdW-DF2, 7 differences between them of over 0.2 eV (0.61 on average) were 25% off, and 100% had the right sign. So rev-vdW-DF2 missed our pass mark (0.2 eV and 25%, with differences under 50% off and 85% right in sign). Trends between faces are barely tested. No measured case had a halogen, a precursor or a large ligand, or was on Mo or a compound.", "A random 75 early fragments were searched again, about three times as hard and from another seed. In rev-vdW-DF2 that found a state over 0.1 eV lower (3% of a mean formation energy) in 6 of them, by at most 0.8 eV. The larger ones among them had had about 50 to 65 starts on PET-MAD, where later ones have 112."], "adsorption_energy_eV": {"reaction": "CO(g) → CO*", "rev-vdW-DF2": -1.43, "r²SCAN+rVV10": -1.51, "optB88-vdW": -1.39, "RPBE": -0.83, "range": "0.68 eV, 53% of their mean size (0.12 eV without RPBE)", "signs": "agree"}, "formation_energy_eV": {"reaction": "CH4(g) + H2O(g) → CO* + 3 H2(g)", "rev-vdW-DF2": 1.32, "r²SCAN+rVV10": 1.56, "optB88-vdW": 1.24, "RPBE": 1.89, "range": "0.65 eV, 43% of their mean size (0.32 eV without RPBE)", "signs": "agree"}, "desorption": {"about": "Whole, by detailed balance with an ideal gas, assuming that every collision sticks with no barrier, on 15 sites a nm². It may react sooner. The adsorbate's atoms vibrate harmonically on a rigid slab, with imaginary modes and those under 50 cm⁻¹ raised to that, which understates the entropy of what is loosely bound.", "°C": [200, 300, 400], "rev-vdW-DF2_zero_point_change_on_adsorbing_eV": 0.06, "free_energy_of_adsorption_at_10_Pa_eV": {"rev-vdW-DF2": [-0.23, 0.02, 0.26], "r²SCAN+rVV10": [-0.31, -0.07, 0.18], "optB88-vdW": [-0.19, 0.05, 0.3], "RPBE": [0.37, 0.62, 0.86]}, "log10_rate_constant_per_s": {"rev-vdW-DF2": [1.8, 4.3, 6.0], "r²SCAN+rVV10": [0.9, 3.6, 5.4], "optB88-vdW": [2.2, 4.6, 6.3], "RPBE": [8.1, 9.6, 10.5], "range": [7.2, 6.0, 5.1], "range_without_RPBE": [1.3, 1.0, 0.9]}}, "in_rev-vdW-DF2": {"bonded": "C to 2 Hf; O to 1 Hf", "bonds_to_the_slab_Å": {"C1–Hf(s)": [2.14, 2.39], "O2–Hf(s)": [2.3]}, "own_bonds_Å": {"C1–O2": 1.23}, "bader_charge_e": -0.93, "bader_charges_e": {"C1": 0.24, "O2": -1.17}, "work_function_eV": {"clean": 4.4, "with_it": 4.69}, "d_band_centre_of_the_bonded_atoms_when_clean_eV": 1.42, "largest_move_of_a_slab_atom_Å": 0.18, "wavenumbers_cm-1": "116 206 358 372 496 1527", "poses_and_their_eV_above_it_on_the_structures_mesh": [["C to 2 Hf; O to 1 Hf", 0.0], ["C to 1 Hf", 0.07], ["C to 2 Hf; O to 1 Hf", 0.12]], "structure_Å": "C1 0.00 0.00 0.97; O2 -0.95 0.27 1.71; Hf(s) 1.23 -0.25 -0.76; Hf(s) -1.70 1.08 -0.31"}, "run_times": ["a search for a fragment's poses with the learned potential PET-MAD (50 atoms): 98 s on 16 vCPUs (Intel Xeon).", "relaxations with a learned potential, and not DFT (50 atoms): 8 s on one shared H100.", "rev-vdW-DF2 relaxation of a slab, 6 runs (48 to 50 atoms): 47 to 162 s each on 16 vCPUs (AMD EPYC, Intel Xeon).", "rev-vdW-DF2 single point on a slab, with a search for lower electronic states, 4 runs (48 to 50 atoms): 25 to 565 s each on 16 vCPUs (Intel Xeon).", "r²SCAN+rVV10 single point on a slab, with a search for lower electronic states, 2 runs (48 to 50 atoms): 90 to 205 s each on 16 vCPUs (AMD EPYC, Intel Xeon).", "optB88-vdW single point on a slab, with a search for lower electronic states, 2 runs (48 to 50 atoms): 50 to 62 s each on 16 vCPUs (AMD EPYC).", "RPBE single point on a slab, with a search for lower electronic states, 2 runs (48 to 50 atoms): 24 to 58 s each on 16 vCPUs (AMD EPYC, Intel Xeon).", "rev-vdW-DF2 force constants of an adsorbate by finite differences in the DFT code (50 atoms): 121 s on 16 vCPUs (AMD EPYC)."]}